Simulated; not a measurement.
{"series": "Ions by the loss of NMe2 from Ge(NMe2)ₙ, in the gas", "what_changes": "the number of NMe2 ligands, n", "about": "These values are gathered from the members' own records, and the series may have further members that aren't given here. A pair of members is compared in the methods that have both. The methods disagree on it if two put it in opposite orders, each by more than any stated margin, and it's otherwise too close to tell if one is within that margin. Signs are counted likewise. A percentage is null where the mean size is within the margin. Agreement between methods doesn't show that they're right.", "quantities": [{"quantity": "the threshold at 0 K of dissociative attachment, with the electron on what is lost, in eV", "methods_and_checks": ["A threshold is the least energy that an electron has to bring for the parts at rest, with no barrier or resonance calculated, and a negative one means that the step gives out energy. Single points in PySCF, in a triple-zeta basis with diffuse functions (quadruple zeta for CCSD(T)), on ωB97X-D3(BJ) structures, with a shared spin–orbit shift and, unless the value is vertical, zero-point energy. A member may never have been made. Each ion has the lowest form that any start reached. Other isomers weren't searched for, and may lie lower. Thresholds of attachment aren't checked against measurements."], "members": [{"member": "e⁻ + Ge(NMe2) → Ge + NMe2⁻", "note": "One determinant may give only part of the spin–orbit lowering of the free Ge, so thresholds that produce it may be too high.", "ωB97M-V": 2.67, "PBE0-D3(BJ)": 2.73, "r²SCAN-D4": 2.73, "B2GP-PLYP-D3(BJ)": 2.81, "CCSD(T)": 2.72}, {"member": "e⁻ + Ge(NMe2)2 → Ge(NMe2) + NMe2⁻", "ωB97M-V": 2.41, "PBE0-D3(BJ)": 2.37, "r²SCAN-D4": 2.28, "B2GP-PLYP-D3(BJ)": 2.47, "CCSD(T)": 2.46}, {"member": "e⁻ + Ge(NMe2)3 → Ge(NMe2)2 + NMe2⁻", "ωB97M-V": 0.53, "PBE0-D3(BJ)": 0.66, "r²SCAN-D4": 0.64, "B2GP-PLYP-D3(BJ)": 0.62}, {"member": "e⁻ + Ge(NMe2)4 → Ge(NMe2)3 + NMe2⁻", "ωB97M-V": 2.67, "PBE0-D3(BJ)": 2.5, "r²SCAN-D4": 2.26, "B2GP-PLYP-D3(BJ)": 2.69}], "agreement": {"margin": 0.05, "all methods": {"on_each_member's_sign": {"agree": 4, "disagree": 0}, "on_each_pair's_order": {"agree": 4, "disagree": 0, "too_close_to_tell": 2}}, "PBE0-D3(BJ) against ωB97M-V": {"on_each_member's_sign": {"agree": 4, "disagree": 0}, "on_each_pair's_order": {"agree": 5, "disagree": 0, "too_close_to_tell": 1}, "mean_difference": -0.005, "mean_absolute_difference_as_percent_of_the_mean_size": 4.8, "mean_absolute_difference_in_changes_between_members_as_percent_of_their_mean_size": 15.0}, "r²SCAN-D4 against ωB97M-V": {"on_each_member's_sign": {"agree": 4, "disagree": 0}, "on_each_pair's_order": {"agree": 4, "disagree": 0, "too_close_to_tell": 2}, "mean_difference": -0.0925, "mean_absolute_difference_as_percent_of_the_mean_size": 8.6, "mean_absolute_difference_in_changes_between_members_as_percent_of_their_mean_size": 26.2}, "B2GP-PLYP-D3(BJ) against ωB97M-V": {"on_each_member's_sign": {"agree": 4, "disagree": 0}, "on_each_pair's_order": {"agree": 5, "disagree": 0, "too_close_to_tell": 1}, "mean_difference": 0.0775, "mean_absolute_difference_as_percent_of_the_mean_size": 3.7, "mean_absolute_difference_in_changes_between_members_as_percent_of_their_mean_size": 5.8}, "CCSD(T) against ωB97M-V": {"on_each_member's_sign": {"agree": 2, "disagree": 0}, "on_each_pair's_order": {"agree": 1, "disagree": 0}, "mean_difference": 0.05, "mean_absolute_difference_as_percent_of_the_mean_size": 2.0, "mean_absolute_difference_in_changes_between_members_as_percent_of_their_mean_size": 0.0}}}, {"quantity": "the threshold at 0 K of dissociative ionisation, in eV", "methods_and_checks": ["A threshold is the least energy that an electron has to bring for the parts at rest, with no barrier or resonance calculated, and a negative one means that the step gives out energy. Single points in PySCF, in a triple-zeta basis with diffuse functions (quadruple zeta for CCSD(T)), on ωB97X-D3(BJ) structures, with a shared spin–orbit shift and, unless the value is vertical, zero-point energy. A member may never have been made. Each ion has the lowest form that any start reached. Other isomers weren't searched for, and may lie lower. The check that follows covers only the members that are marked as within it. On 16 measured thresholds of dissociative ionisation (of halomethanes, three hydrides and three carbonyls), ωB97M-V is off by a mean of 0.25 eV (2.1%), which passes the limit of 3% that was set beforehand, as do its trends."], "members": [{"member": "e⁻ + Ge(NMe2) → Ge⁺ + NMe2 + 2 e⁻", "ωB97M-V": 10.79, "PBE0-D3(BJ)": 10.96, "r²SCAN-D4": 11.08, "B2GP-PLYP-D3(BJ)": 10.99, "CCSD(T)": 11.03}, {"member": "e⁻ + Ge(NMe2)2 → Ge(NMe2)⁺ + NMe2 + 2 e⁻", "ωB97M-V": 9.27, "PBE0-D3(BJ)": 9.27, "r²SCAN-D4": 9.26, "B2GP-PLYP-D3(BJ)": 9.32, "CCSD(T)": 9.41}, {"member": "e⁻ + Ge(NMe2)3 → Ge(NMe2)2⁺ + NMe2 + 2 e⁻", "ωB97M-V": 8.34, "PBE0-D3(BJ)": 8.26, "r²SCAN-D4": 8.15, "B2GP-PLYP-D3(BJ)": 8.4}, {"member": "e⁻ + Ge(NMe2)4 → Ge(NMe2)3⁺ + NMe2 + 2 e⁻", "ωB97M-V": 8.73, "PBE0-D3(BJ)": 8.55, "r²SCAN-D4": 8.43, "B2GP-PLYP-D3(BJ)": 8.67}], "agreement": {"margin": 0.05, "all methods": {"on_each_member's_sign": {"agree": 4, "disagree": 0}, "on_each_pair's_order": {"agree": 6, "disagree": 0}}, "PBE0-D3(BJ) against ωB97M-V": {"on_each_member's_sign": {"agree": 4, "disagree": 0}, "on_each_pair's_order": {"agree": 6, "disagree": 0}, "mean_difference": -0.0225, "mean_absolute_difference_as_percent_of_the_mean_size": 1.2, "mean_absolute_difference_in_changes_between_members_as_percent_of_their_mean_size": 14.3}, "r²SCAN-D4 against ωB97M-V": {"on_each_member's_sign": {"agree": 4, "disagree": 0}, "on_each_pair's_order": {"agree": 6, "disagree": 0}, "mean_difference": -0.0525, "mean_absolute_difference_as_percent_of_the_mean_size": 2.1, "mean_absolute_difference_in_changes_between_members_as_percent_of_their_mean_size": 24.7}, "B2GP-PLYP-D3(BJ) against ωB97M-V": {"on_each_member's_sign": {"agree": 4, "disagree": 0}, "on_each_pair's_order": {"agree": 6, "disagree": 0}, "mean_difference": 0.0625, "mean_absolute_difference_as_percent_of_the_mean_size": 1.0, "mean_absolute_difference_in_changes_between_members_as_percent_of_their_mean_size": 10.0}, "CCSD(T) against ωB97M-V": {"on_each_member's_sign": {"agree": 2, "disagree": 0}, "on_each_pair's_order": {"agree": 1, "disagree": 0}, "mean_difference": 0.19, "mean_absolute_difference_as_percent_of_the_mean_size": 1.9, "mean_absolute_difference_in_changes_between_members_as_percent_of_their_mean_size": 6.6}}}, {"quantity": "the threshold at 0 K of dissociative attachment, with the electron on what remains, in eV", "methods_and_checks": ["A threshold is the least energy that an electron has to bring for the parts at rest, with no barrier or resonance calculated, and a negative one means that the step gives out energy. Single points in PySCF, in a triple-zeta basis with diffuse functions (quadruple zeta for CCSD(T)), on ωB97X-D3(BJ) structures, with a shared spin–orbit shift and, unless the value is vertical, zero-point energy. A member may never have been made. Each ion has the lowest form that any start reached. Other isomers weren't searched for, and may lie lower. Thresholds of attachment aren't checked against measurements."], "members": [{"member": "e⁻ + Ge(NMe2) → Ge⁻ + NMe2", "ωB97M-V": 1.98, "PBE0-D3(BJ)": 1.82, "r²SCAN-D4": 1.69, "B2GP-PLYP-D3(BJ)": 2.11, "CCSD(T)": 1.96}, {"member": "e⁻ + Ge(NMe2)2 → Ge(NMe2)⁻ + NMe2", "note": "The singlet of Ge(NMe2)⁻ lies too close to its triplet to be sure of its spin.", "ωB97M-V": 2.61, "PBE0-D3(BJ)": 2.38, "r²SCAN-D4": 2.24, "B2GP-PLYP-D3(BJ)": 2.68, "CCSD(T)": 2.65}, {"member": "e⁻ + Ge(NMe2)3 → Ge(NMe2)2⁻ + NMe2", "ωB97M-V": 0.97, "PBE0-D3(BJ)": 0.94, "r²SCAN-D4": 0.86, "B2GP-PLYP-D3(BJ)": 1.08}, {"member": "e⁻ + Ge(NMe2)4 → Ge(NMe2)3⁻ + NMe2", "ωB97M-V": 1.26, "PBE0-D3(BJ)": 1.21, "r²SCAN-D4": 0.98, "B2GP-PLYP-D3(BJ)": 1.4}], "agreement": {"margin": 0.05, "all methods": {"on_each_member's_sign": {"agree": 4, "disagree": 0}, "on_each_pair's_order": {"agree": 6, "disagree": 0}}, "PBE0-D3(BJ) against ωB97M-V": {"on_each_member's_sign": {"agree": 4, "disagree": 0}, "on_each_pair's_order": {"agree": 6, "disagree": 0}, "mean_difference": -0.117, "mean_absolute_difference_as_percent_of_the_mean_size": 6.9, "mean_absolute_difference_in_changes_between_members_as_percent_of_their_mean_size": 12.6}, "r²SCAN-D4 against ωB97M-V": {"on_each_member's_sign": {"agree": 4, "disagree": 0}, "on_each_pair's_order": {"agree": 6, "disagree": 0}, "mean_difference": -0.262, "mean_absolute_difference_as_percent_of_the_mean_size": 15.4, "mean_absolute_difference_in_changes_between_members_as_percent_of_their_mean_size": 14.0}, "B2GP-PLYP-D3(BJ) against ωB97M-V": {"on_each_member's_sign": {"agree": 4, "disagree": 0}, "on_each_pair's_order": {"agree": 6, "disagree": 0}, "mean_difference": 0.113, "mean_absolute_difference_as_percent_of_the_mean_size": 6.6, "mean_absolute_difference_in_changes_between_members_as_percent_of_their_mean_size": 4.1}, "CCSD(T) against ωB97M-V": {"on_each_member's_sign": {"agree": 2, "disagree": 0}, "on_each_pair's_order": {"agree": 1, "disagree": 0}, "mean_difference": 0.01, "mean_absolute_difference_as_percent_of_the_mean_size": 1.3, "mean_absolute_difference_in_changes_between_members_as_percent_of_their_mean_size": 9.5}}}]}